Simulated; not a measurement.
{"formula": "Rb6SeI2Cl2", "space_group": "C2/m", "property": "Bader charges", "method": {"name": "r²SCAN+rVV10, with Bader's analysis of the density", "program": "our DFT code", "known_error": "In our tests on over 100 crystals, our DFT code's and VASP's mean charges of an element differed by 0.01 e in the median, and by about 0.3 e at most, in perchlorates, where our DFT code's match a calculation with all the electrons."}, "notes": ["A Bader charge is not an oxidation state: in a salt it's usually smaller, and in an alloy it also counts how the atoms share the space.", "Our own script averages the atoms' charges, and gives any maximum of the density on a bond between two like atoms of a non-metal or metalloid to those atoms.", "The values leave out spin–orbit coupling.", "The remaining notes are on the crystal's structure and ground state.", "The gap in r²SCAN+rVV10 is typically 20 to 30% too narrow, by our tests."], "structure": {"cell": {"a": 8.354, "b": 14.65, "c": 8.838, "beta": 108.99}, "sites": [["Rb", "4i", 0.2494, 0, 0.7843], ["Rb", "8j", 0.2272, 0.172, 0.2053], ["Se", "2a", 0, 0, 0], ["I", "4h", 0, 0.1716, 0.5], ["Cl", "4g", 0, 0.3391, 0]], "relaxed_in": "r²SCAN+rVV10", "starting_structure": "a calculated one from the Alexandria database"}, "values": {"mean_charges_e": {"Rb": 0.82, "Se": -1.51, "I": -0.84, "Cl": -0.87}, "mean_basin_volumes_Å3": {"Rb": 30.5, "Se": 55.1, "I": 63.4, "Cl": 41.0}}, "ground_state": {"method": "r²SCAN+rVV10", "program": "our DFT code", "energy_above_hull_meV_per_atom": 63, "magnetic_order": "none"}, "notes_on_the_results": {"notes": ["The basins leave out 13% of the cell, where the density is under 0.001 electrons per bohr³."]}, "run_times": {"this_property": ["Our DFT code, r²SCAN+rVV10 single point with Bader charges (11 atoms, 100 k-points): 26 s on 16 vCPUs (Intel Xeon)."]}}